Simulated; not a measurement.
{"formula": "MgZrSb2", "space_group": "P-3m1", "property": "orbital make-up of the electronic states", "method": {"name": "r²SCAN+rVV10, with Löwdin's projections of the states", "program": "our DFT code", "known_error": "In our tests on 61 crystals, our DFT code and VASP agreed within 0.05 eV on a centre and 1 point on a share nine times in ten, but another choice of orbitals often changes a share by 10 to 60% of itself, and typically moves a centre by 0.1 eV, or by 0.3 for an early metal's d and 0.7 for a metal's p."}, "notes": ["Our DFT code projects the states on free atoms' orbitals, made orthogonal by Löwdin's method, and our own script averages over energy, so counts and shares are approximate.", "A shell's centre is the mean energy of the middle 80% of its filled states, over all its element's atoms, and its marks are the means around their 10% and 90% points. Its count includes its share of the bonds, so a formally empty shell has one too.", "Energies are from the Fermi level, and states are counted down to −17 eV. A shell may have gaps between its marks, so its centre is a mean and needn't be a level. Weight in a distant band can pull a mark far out, and the centre too.", "Densities of states are of both spins, and are converged to about 5%, except beside narrow peaks and in dips. Those at the Fermi level are averaged over about 0.1 eV, so beside a steep edge they take in its tail.", "The rest of the states lies in shells that aren't named, such as most elements' outer s, or in no orbital, as between the atoms. Most metals' empty p shells aren't projected on, so their neighbours' counts and shares take in part of that weight.", "These states are calculated without spin–orbit coupling, which would split Sb 5p."], "values": {"filled_shells": {"Zr 4d": {"electrons_per_atom": 3.0, "centre_eV": -2.52, "lower_mark_eV": null, "upper_mark_eV": -0.8}, "Sb 5s": {"electrons_per_atom": 1.7, "centre_eV": -9.52, "lower_mark_eV": -10.3, "upper_mark_eV": -7.1}, "Sb 5p": {"electrons_per_atom": 4.1, "centre_eV": -2.72, "lower_mark_eV": -4.6, "upper_mark_eV": -1.1}}, "states_at_the_fermi_level_per_eV_per_atom": 0.32, "mean_states_per_eV_per_atom_in_ranges_from_the_fermi_level": {"−1.5 to 0 eV": 0.39, "−0.3 to 0 eV": 0.22, "0 to 0.3 eV": 0.37, "0 to 1.5 eV": 0.47}, "shares_at_the_fermi_level_percent": {"Zr 4d": 56, "Sb 5p": 35, "Sb 5s": 2, "the rest": 7}, "states_at_the_fermi_level_per_eV_per_atom_of_its_element": {"Zr 4d": 0.72, "Sb 5s": 0.01, "Sb 5p": 0.22}}, "structure": {"cell": {"a": 4.112, "c": 6.915}, "sites": [["Mg", "1a", 0, 0, 0], ["Zr", "1b", 0, 0, 0.5], ["Sb", "2d", "1/3", "2/3", 0.2497]], "relaxed_in": "r²SCAN+rVV10", "starting_structure": "a calculated one from the Alexandria database"}, "ground_state": {"method": "r²SCAN+rVV10", "program": "our DFT code", "energy_above_hull_meV_per_atom": 12, "magnetic_order": "none"}, "notes_on_the_results": {"notes": ["Part of Zr 4d lies far down, among the s bands, which pull its lower mark down to −6.7 eV, so that isn't given as a value.", "Within 1.5 eV of the Fermi level the density of states, per eV and atom and averaged over about 0.1 eV, is highest (0.67) at −1.40 eV. Within 1.5 eV of the Fermi level it is lowest (0.18) at −0.35 eV."]}, "run_times": {"this_property": ["Our DFT code, r²SCAN+rVV10 single point with density of states (4 atoms, 500 k-points, 3,240-point k-mesh for the density of states): 4 s on 16 vCPUs (AMD EPYC)."]}}